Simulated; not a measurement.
{"formula": "TaMoO4", "space_group": "Cmmm", "property": "relaxed structure and formation energy", "method": {"name": "r²SCAN+U (U = 2.7 eV on Mo)", "program": "our DFT code", "known_error": "On oxides and halides with a U in our tests, it missed measured formation enthalpies by 0.03 eV per atom and volumes by 1% on average. Its competing phases and elements may have used any of our builds. Put on one zero, their energies agreed within 0.13 meV per atom in nine of ten, but about one magnetic run in fifty ended in another state."}, "notes": ["The values with spin–orbit coupling rest on a further run, with no atom moved and the spins started along c. All the others leave it out.", "The hull is built from a list of measured and predicted phases of these elements, in the same method. Most of those were relaxed by a learned potential and then loosely by DFT, which in a few left the potential's cell as it was.", "The energies of the metals with a U, and of O₂, F₂ and Cl₂, each have a shift that is fitted to measured formation enthalpies.", "A label such as O1 counts that element's sites, in the structure's order.", "The formation energy is relative to bcc Ta, Mo's fitted energy and O₂'s fitted energy.", "In r²SCAN+U, our DFT code puts Mo₂O₃, of which our lists have no measured sample, 0.2 eV per Mo below a mixture of Mo and MoO₂, with the metal at its fitted energy. VASP, whose U acts on other orbitals, puts it 0.1 eV above. So the energy of a reaction in which trivalent Mo changes its valence is unsure by a few tenths of an eV per Mo, which can bear on the energy above the hull.", "Its gap is called direct or indirect in the zone of the magnetic cell, which is twice as large as the crystal's primitive cell and folds its bands.", "The gap in r²SCAN+U may be too narrow, but a U on Mo or W can also open a gap in a crystal that is really a metal.", "r²SCAN+U can choose the wrong magnetic order, or give one to a crystal that really has none."], "caution": "Some of these results are doubtful; see the notes after them.", "values": {"formation_energy_eV_per_atom": -2.695, "energy_above_hull_meV_per_atom": 30, "band_gap_eV": 1.32, "gap_is_direct": false, "least_direct_gap_eV": 1.47, "density_g_per_cm3": 7.87, "volume_Å3_per_atom": 11.99, "magnetic_order": "antiferromagnetic", "kind_of_order_is_decided_in_this_method": true, "net_moment_μB_per_formula_unit": 0.0, "formation_energy_with_spin_orbit_eV_per_atom": -2.692, "band_gap_with_spin_orbit_eV": 1.32, "dimensions_of_bonding": 3, "is_polar": false, "nearest_neighbours_Å": {"Ta–O": 1.95, "Mo–O": 2.11}, "neighbours": {"Ta": "6 O (2 at 1.95 and 4 at 2.01 Å) [TaO₆ octahedron, angles 78 to 102°]", "Mo": "6 O (4 at 2.11 and 2 at 2.14 Å) [MoO₆ octahedron, angles 85 to 95°]", "O1": "1 Ta at 1.95 Å and 2 Mo at 2.11 Å", "O2": "2 Ta at 2.01 Å and 1 Mo at 2.14 Å"}, "shortest_distances_of_other_pairs_Å": {"Ta–Ta": 3.12, "Mo–Mo": 3.12, "Ta–Mo": 3.72}, "lowest_mixture_of_other_formulas": [{"formula": "Ta2O5", "space_group": "C2/c", "share_of_atoms": 0.583, "formation_energy_eV_per_atom": -3.196, "structure_is_by_analogy": true}, {"formula": "Mo2O3", "space_group": "R-3c", "share_of_atoms": 0.417, "formation_energy_eV_per_atom": -1.926, "structure_is_by_analogy": true}], "energy_above_that_mixture_meV_per_atom": -28}, "structure": {"cell": {"a": 6.749, "b": 6.831, "c": 3.122}, "sites": [["Ta", "2a", 0, 0, 0], ["Mo", "2c", 0.5, 0, 0.5], ["O", "4g", 0.2895, 0, 0], ["O", "4j", 0, 0.1863, 0.5]], "relaxed_in": "r²SCAN+U (U = 2.7 eV on Mo)", "before_relaxation": {"source": "a calculated one from the Alexandria database", "space_group": "Cmmm", "cell": {"a": 6.795, "b": 6.92, "c": 3.187}, "sites": [["Ta", "2a", 0, 0, 0], ["Mo", "2c", 0.5, 0, 0.5], ["O", "4g", 0.29, 0, 0], ["O", "4j", 0, 0.1842, 0.5]]}}, "notes_on_the_results": {"notes": ["DFT reaches this structure both by itself and after a learned potential has taken the relaxation's first steps. No distortion of lower symmetry was looked for, except any that an order of spins or orbitals brings, so the crystal may be unstable against one.", "Through its 6 O, Ta shares edges with 2 Ta, and corners with 8 Mo. Through its 6 O, Mo shares edges with 2 Mo, and corners with 8 Ta.", "The crystal lies 30 meV per atom above another structure of this formula, one from our own calculations in space group P-42_1m. That structure has a formation energy of −2.725 eV per atom and 12.0 Å³ per atom, and is listed with 12 atoms in its primitive cell. On its own mesh of k-points, that structure's gap is 2.3 eV in r²SCAN+U (a full calculation may find another magnetic order, and a gap that differs by about 1 eV).", "Occupations of the d shells' natural orbitals, out of 1 for each spin, with U = 2.7 eV on Mo: Mo, majority 0.98, 0.97 × 2, 0.30, 0.27 and minority 0.26, 0.24, 0.10 × 2, 0.09.", "A U works against bonds between atoms of Mo or W, and favours moments in their place. In our tests the U stretched the Mo–Mo pairs of four halides 0.6 to 0.7 Å beyond their measured lengths, which r²SCAN alone missed by 0.2 to 0.3. It stretched two other crystals' by 0.2, and left several as they were. In this crystal, atoms of Mo or W have moments, and their polyhedra share edges or faces. Not all such neighbours really bond. But if these do, their moments, their couplings and the gap may be false, and a form with shorter bonds may be more stable. An oxide may also seem much more stable than it is: of 36 with such moments, the U lowered the energy above the hull in 28, and by over 100 meV per atom in 11."]}, "run_times": {"relaxation_and_ground_state": ["The learned potential PET-MAD, first guess at the structure, which DFT may not use (6 atoms): 18 s on 4 vCPUs (Intel Xeon).", "Our DFT code, r²SCAN+U single point, 18 runs: from 5 s (6 atoms, 128 k-points, spin-polarised) to 51 s (12 atoms, 256 k-points, spin-polarised) on 4 vCPUs, summing to 4.4 min.", "Our DFT code, r²SCAN+U single point, 5 runs (24 atoms, spin-polarised, light settings): from 8 s (72 k-points) to 16 s (96 k-points) on 16 vCPUs (AMD EPYC), summing to 59 s.", "Our DFT code, r²SCAN+U search for the lowest filling of the orbitals (6 atoms, 45 k-points, spin-polarised, light settings): 19 s on 4 vCPUs (Intel Xeon).", "Our DFT code, r²SCAN+U relaxation, 2 runs (spin-polarised): 10 s (12 atoms, 72 k-points, 6 steps) and 18 s (6 atoms, 576 k-points, 9 steps) on 16 vCPUs (AMD EPYC).", "Our DFT code, r²SCAN+U relaxation, 2 runs (6 atoms, spin-polarised): 9 s (128 k-points, 5 steps) and 11 s (252 k-points, 2 steps) on 4 vCPUs (AMD EPYC).", "Our DFT code, r²SCAN+U single point with band energies, 2 runs (12 atoms, 256 k-points, spin-polarised): 9 s (bands at 23 k-points) and 13 s (bands at 92 k-points) on 16 vCPUs (AMD EPYC).", "Our DFT code, r²SCAN+U single point with band energies, 2 runs (12 atoms, spin-polarised): 10 s (36 k-points, bands at 10 k-points) and 48 s (256 k-points, bands at 7 k-points) on 4 vCPUs.", "Our DFT code, r²SCAN+U+SOC single point with band energies (12 atoms, 36 k-points, bands at 10 k-points): 40 s on 4 vCPUs (AMD EPYC).", "Together these used 57 vCPU-minutes."]}}